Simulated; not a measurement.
{"formula": "Sr(BrO3)2·H2O", "space_group": "C2/c", "property": "dielectric response", "method": {"name": "r²SCAN perturbation theory, at 0 K", "program": "dft"}, "notes": ["Harmonic stretches of bonds to H lie several per cent above the real ones.", "Any group that turns in the real crystal, and would add to the static permittivity, is held here in one orientation.", "The indices and the reflectance, at normal incidence, hold well below the gap and above the vibrations, and the polarisability is by Clausius and Mossotti's relation. A single permittivity is a mean over directions, and the single index and the reflectance follow from the mean electronic permittivity. The principal indices are listed lowest first, and the birefringence is their spread.", "Tensors have x along a and y in the plane of a and b, and a Born tensor is that of the atom at its site's listed position, with a row for each direction of the field. An element's sites are numbered in the structure's order.", "The listed frequencies are harmonic, at Γ and transverse, with each degenerate set given once. Stability away from Γ wasn't calculated.", "The remaining notes are on the crystal's structure and ground state.", "The gap in r²SCAN is typically 20 to 30% too narrow, by our tests."], "caution": "Some of these results are doubtful; see the notes after them.", "structure": {"cell": {"a": 12.748, "b": 7.612, "c": 8.877, "beta": 132.76}, "sites": [["Sr", "4e", 0, 0.1512, 0.25], ["H", "8f", 0.0331, 0.2511, 0.8645], ["Br", "8f", 0.1931, 0.4748, 0.6978], ["O", "4e", 0, 0.8224, 0.25], ["O", "8f", 0.0953, 0.3407, 0.1051], ["O", "8f", 0.1415, 0.0456, 0.6217], ["O", "8f", 0.1893, 0.4121, 0.5143]], "relaxed_in": "r²SCAN", "starting_structure": "a calculated one from the Materials Project"}, "values": {"static_permittivity": 8.77, "electronic_permittivity": 2.92, "ionic_permittivity": 5.84, "refractive_index": 1.71, "principal_refractive_indices": [1.672, 1.68, 1.775], "birefringence": 0.102, "reflectance_below_the_gap": 0.069, "electronic_polarisability_Å3_per_formula_unit": 14.7, "static_permittivity_tensor": [[11.8, 0, 2.65], [0, 6.8, 0], [2.65, 0, 7.66]], "electronic_permittivity_tensor": [[2.87, 0, 0.11], [0, 2.8, 0], [0.11, 0, 3.1]], "born_charges_e": [{"site": "Sr", "mean": 2.78, "tensor": [[2.63, 0, 0.06], [0, 2.87, 0], [0.06, 0, 2.83]]}, {"site": "H", "mean": 0.55, "tensor": [[0.4, -0.03, -0.02], [-0.14, 0.41, 0.35], [-0.15, 0.24, 0.83]]}, {"site": "Br", "mean": 2.64, "tensor": [[2.52, -0.82, 0.35], [-0.76, 2.38, 0.26], [0.44, 0.34, 3.03]]}, {"site": "O1", "mean": -1.1, "tensor": [[-0.93, 0, -0.01], [0, -1.15, 0], [0.12, 0, -1.23]]}, {"site": "O2", "mean": -1.42, "tensor": [[-1.33, -0.84, -0.45], [-0.24, -1.66, -0.28], [-0.2, -0.3, -1.26]]}, {"site": "O3", "mean": -1.29, "tensor": [[-1.1, 0.15, -0.34], [0.01, -0.96, 0.21], [-0.74, 0.59, -1.82]]}, {"site": "O4", "mean": -1.31, "tensor": [[-1.34, 0.14, 0.44], [0.55, -1.02, -0.59], [0.56, -0.25, -1.57]]}], "infrared_active_frequencies_cm-1": [59, 72, 80, 104, 109, 121, 122, 146, 147, 170, 172, 190, 193, 257, 284, 357, 359, 382, 393, 438, 440, 492, 599, 637, 759, 760, 771, 791, 830, 836, 1611, 3573, 3639], "permittivity_that_each_adds": [0.37, 0.06, 2.51, 0.06, 0.75, 0.13, 0.19, 0.41, 0.0, 0.19, 0.0, 0.05, 0.04, 0.06, 0.06, 0.13, 0.09, 0.01, 0.02, 0.02, 0.06, 0.14, 0.08, 0.0, 0.12, 0.09, 0.13, 0.0, 0.01, 0.05, 0.0, 0.01, 0.01], "other_optical_frequencies_cm-1": [19, 67, 71, 75, 94, 113, 116, 121, 133, 147, 155, 168, 172, 175, 193, 202, 259, 291, 362, 362, 382, 386, 423, 434, 534, 602, 645, 742, 764, 782, 805, 844, 855, 1608, 3571, 3641], "highest_polar_longitudinal_frequency_cm-1": 3659}, "ground_state": {"method": "r²SCAN", "program": "dft", "energy_above_hull_meV_per_atom": 89, "magnetic_order": "none"}, "notes_on_the_results": {"notes": ["Of the 5.84 that the ions add to the mean permittivity, 2.51 comes from the vibration at 80 cm⁻¹ (kinetic energy 60% Sr and 33% O) and 0.75 from that at 109 cm⁻¹ (50% Sr, 30% Br and 20% O). The lowest vibration that adds 0.1 or more is at 59 cm⁻¹ (85% O), and adds 0.37. The polar vibrations' mean frequency, weighted by what each adds and taken over inverse squares, is 96 cm⁻¹.", "The lowest optical vibration's kinetic energy is 77% O, 11% Sr and 11% Br, and the highest one's 92% H.", "The lowest frequency is too near zero to tell whether the crystal would distort, since for such a vibration a real one under 20 cm⁻¹ can't be told from an imaginary one.", "The structure's symmetry forbids piezoelectricity."], "on_the_method": {"known_error": "In our tests against measurements, in r²SCAN, electronic permittivities of main-group and closed-shell compounds were typically 4% too high (65 crystals), and static ones under 20 were 4% off (85, mostly measured at room temperature), but no tested crystal was molecular or hydrogen-bonded."}}, "run_times": {"this_property": ["r²SCAN DFPT Γ-point phonons, permittivity and Born charges with their ground state (24 atoms, 3×3×3 k-mesh, further k-points of its own for the field's response): 44 s on 16 vCPUs (Intel Xeon)."]}}